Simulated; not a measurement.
{"film": "amorphous In–Ga–Zn oxide (In:Ga:Zn = 2:1:3)", "defect": "one H in an oxygen vacancy", "method": "Plane-wave PAW DFT in VASP 6.6.1, with the potentials In_d, Ga_d_GW, Zn, O and H, at 450 eV, in a periodic amorphous cell of about 72 metal atoms, made self-consistent at the one k-point (¼, ¼, ¼). Each run begins with a rough one in PBEsol, which in a charged cell gives a BRMIX warning, as it starts from neutral atoms. Every run is a single point at a structure that r²SCAN relaxed in our DFT code, in a cell that a learned potential had quenched. A defect's structure is a minimum from a search about one site. It needn't be the lowest there, nor its charge the stable one. The cell has one defect for about 100 O, and a uniform background cancels any charge. Its O are matched to the perfect film's by the least movement, which also names any vacant site, and a distance from the defect is from the nearest of that site and its H. r²SCAN and LAK are meta-GGAs, and HSE06 is a screened hybrid. A quadrupole coupling, as NMR sees it, is C_Q = eQV_zz/h, where V_zz is the largest principal value in size of the electric field gradient at the nucleus, with the atoms at rest and no spin. η is that tensor's asymmetry, from 0 to 1, and near 1 the sign of C_Q means little. Q is 2.85783 for ²H, −25.58 for ¹⁷O, 772 for ¹¹⁵In, 107 for ⁷¹Ga and 122 for ⁶⁷Zn, in mb (Pyykkö, Mol. Phys. 116, 1328, 2018), the last good to 8%. The cores are frozen, so their polarisation is left out. The atoms described are any H, any hydroxyl's O, the nearest metal to any H on metal and, where electrons are trapped, the nearby metal or pair of metals whose spheres gain most s electrons in r²SCAN. Beside an H, those must also match the metals that hold the electrons in our DFT code. If that leaves no O or no metal, the most changed one is added, which is that within 4 Å whose 1s level the defect moves most, up or down. In, Ga and Zn count as bonded to O within 2.65, 2.35 and 2.5 Å, and to H within 2.45, 2.2 and 2.25, and H to O within 1.3.", "film's_making": "The film is modelled by 7 cubic, periodic and stoichiometric cells of 162 atoms, with no surface and no hydrogen of their own. A learned potential cooled each from a melt, at 10 K/ps from 1,900 to 700 K, at no pressure. 3 more of this film's cells were dropped for beginning to crystallise. r²SCAN relaxed the cells to zero pressure, though a cube keeps a shear stress of about 1 GPa, and aged them: it put a vacancy (neutral, and +2) or a proton at each O, or a hydride beside each metal atom, relaxed, undid that and relaxed again, and kept any form that was over 0.04 eV lower with no O–O or metal–metal bond. A wider search can still find lower ones. A sputtered or ALD film isn't made so, and its structure may differ.", "known_errors": "Against PySCF's r²SCAN with all electrons in 11 small molecules, the gradients at In, Ga and Zn were on average 10 to 12% too small with the usual potentials, and 2 to 4% with semicore ones, which free the next s and p shells. With either they were about 4% too small at O, and 3% too large at H. In four cells of amorphous InGaZnO₄, semicore potentials raised In's by 10%, Ga's by 9% and Zn's by 4%. No value here is corrected for that. In five defects' cells with the usual potentials, a cutoff of 600 eV or four k-points moved an element's in r²SCAN by under 1% on average. No larger cell was tried, and no second code has repeated a film.", "lab_check": "Against seven measured couplings of Zn, Ga and O in crystalline oxides and hydroxides, r²SCAN's median miss was 20%, which misses our bar of 15%, LAK's 20% and HSE06's 18%. r²SCAN's were 20 to 26% too small at three Ga, 43% at the one Zn, and up to 17% too large at three O. With semicore potentials, which we tried afterwards, its median miss was 18%. We found none at In or H, or in a film.", "series": "Quadrupole couplings: single H atoms in oxygen vacancies in amorphous In–Ga–Zn oxide (In:Ga:Zn = 2:1:3)", "cell": {"name": "cell 5, site 154", "atoms_with_no_defect": "In24 Ga12 Zn36 O90", "side_Å": 12.71, "film's_density_g/cm³": 6.06}, "charge": "+1", "hydrogen_is": "H on metal", "metals_about_the_vacant_site_in_the_perfect_film": "In3Zn", "atoms_within_4_Å_of_the_defect_or_described_below,_by_their_numbers_in_this_cell,_xyz_in_Å": "the vacant site: 0.16 0.29 -0.35; H 161: 0.00 0.00 0.00; In 1: 1.78 -0.02 0.81; In 4: -1.67 -0.49 -0.93; O 141: -1.78 1.72 -0.76; Zn 52: -0.85 2.07 1.01; In 9: 1.30 0.74 -2.64; O 137: 2.63 0.88 -0.94; O 89: -0.53 -0.27 -2.81; O 96: 1.12 2.08 1.32; O 142: 0.73 -1.45 2.08; O 81: -0.75 -2.56 -0.71; Zn 58: -0.93 -2.30 1.23; Zn 45: 1.14 -2.64 -1.29; O 112: 2.57 -1.86 -0.07; O 110: -2.71 -1.44 0.81; O 77: -2.20 1.26 2.18; O 154: 0.34 2.68 -2.75; O 155: 1.82 -1.68 -2.86; Ga 27: -1.49 2.90 -2.33; Zn 56: 1.56 3.71 0.54; Zn 65: 1.93 -3.00 1.48; Zn 40: 3.85 -0.71 -1.35", "nuclei": [{"nucleus": "²H of atom 161", "is": "an H on metal", "neighbours_(and_how_many_O_each_metal_has)": "In at 1.95 Å (5 O), In at 1.98 Å (5 O); nearest O at 2.59 and 2.63 Å", "C_Q_MHz": {"r²SCAN": 0.055, "LAK": 0.058, "HSE06": 0.057}, "η": {"r²SCAN": 0.07, "LAK": 0.07, "HSE06": 0.07}}, {"nucleus": "¹⁷O of atom 141", "is": "the most changed O within 4 Å", "neighbours_(and_how_many_O_each_metal_has)": "Ga at 1.99 Å (5 O), Zn at 2.03 Å (4 O), Zn at 2.03 Å (4 O), In at 2.22 Å (5 O)", "from_the_defect_Å": 2.44, "in_the_perfect_film": "Ga at 1.93 Å (5 O), Zn at 1.96 Å (4 O), Zn at 2.07 Å (5 O), In at 2.30 Å (6 O)", "moved_from_there_Å": 0.21, "in_the_perfect_film_in_r²SCAN": {"C_Q_MHz": -1.95, "η": 0.76}, "C_Q_MHz": {"r²SCAN": 1.57, "LAK": -1.45, "HSE06": 1.69}, "η": {"r²SCAN": 0.94, "LAK": 0.98, "HSE06": 0.92}}, {"nucleus": "¹¹⁵In of atom 1", "is": "the nearest metal to an H on metal", "neighbours": "O at 2.14, 2.18, 2.18, 2.19 and 2.25 Å; H at 1.95 Å; nearest metal Zn at 3.06 Å", "from_the_defect_Å": 1.95, "in_the_perfect_film": "O at 2.10, 2.17, 2.18, 2.20, 2.21 and 2.25 Å; nearest metal Zn at 3.05 Å", "moved_from_there_Å": 0.1, "in_the_perfect_film_in_r²SCAN": {"C_Q_MHz": 124, "η": 0.77}, "C_Q_MHz": {"r²SCAN": 104, "LAK": 102, "HSE06": 107}, "η": {"r²SCAN": 0.53, "LAK": 0.51, "HSE06": 0.55}}], "other_atoms_within_4_Å": {"columns": "the atom (and its neighbours), its distance from the defect in Å, C_Q in MHz in the perfect film in r²SCAN, the same here in r²SCAN, LAK and HSE06, and η here in r²SCAN", "rows": ["In 4 (5 O and 1 H, was 6 O) 1.98 -183 98 97 101 0.63", "Zn 52 (4 O, was 5 O) 2.45 17.6 18.2 18.6 18.4 0.37", "In 9 (5 O, was 6 O) 2.59 -183 -266 -264 -282 0.21", "O 137 (In3Zn) 2.61 -2.98 -3.11 -2.93 -3.33 0.07", "O 89 (In2Zn2) 2.61 2.15 -2.96 -2.80 -3.13 0.97", "O 96 (InZn3) 2.63 3.46 2.89 2.80 2.96 0.50", "O 142 (In2Zn2) 2.64 -2.84 -2.90 -2.73 -3.02 0.77", "O 81 (InZn3) 2.76 -1.27 -1.12 -1.05 -1.12 0.12", "Zn 58 (4 O) 2.77 19.7 20.4 20.8 20.8 0.90", "Zn 45 (4 O) 3.15 -13.8 -12.8 -13.1 -13.3 0.30", "O 112 (InZn3) 3.17 -2.99 -2.65 -2.56 -2.68 0.23", "O 110 (In2Zn2) 3.18 -3.38 -3.29 -3.16 -3.51 0.68", "O 77 (Zn4) 3.35 1.85 1.64 1.59 1.66 0.89", "O 154 (InGa2) 3.38 5.04 4.89 4.45 5.22 0.27", "O 155 (In2Zn2) 3.60 -1.80 -1.51 -1.43 -1.69 0.53", "Ga 27 (5 O) 3.66 9.9 -10.5 -10.7 -11.1 0.89", "Zn 56 (3 O) 3.80 51.1 50.8 51.3 51.9 0.71", "Zn 65 (4 O) 3.86 21.0 22.3 22.7 23.0 0.37", "Zn 40 (4 O) 3.95 -27.6 -25.0 -25.4 -25.8 0.80"]}, "run_times": ["r²SCAN ground state, with core levels and field gradients, in VASP, 2 runs (162 atoms): 600 to 673 s each on 16 vCPUs (AMD EPYC, Intel Xeon).", "LAK ground state, with core levels and field gradients, in VASP (162 atoms): 517 s on 16 vCPUs (Intel Xeon).", "HSE06 ground state, with core levels and field gradients, in VASP (162 atoms): 5,667 s on 16 vCPUs (Intel Xeon)."]}